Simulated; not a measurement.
{"material": "amorphous HfO₂", "defect": "Mn in place of Hf", "method": "These results are calculated by density functional theory, in the hybrid HSE06 unless a key names another functional. The film is modelled by 6 periodic cells, with no surface, which were chosen from 12 for a low energy and a wide gap. First the learned potential PET-MAD-S 1.6 quenched them from the melt at about 70 K/ps, with springs to keep hot anions from pairing. r²SCAN then aged each by keeping whichever of over 100 local disturbances lowered it, and r²SCAN+rVV10 relaxed it to zero stress. Plain r²SCAN then relaxed its atoms once more. Each site is a random Hf atom of a cell. The film only relaxes about the defect, and isn't melted or annealed with it, so an impurity that was there during growth may be bonded otherwise. Our plane-wave PAW DFT code relaxed each charge at fixed volume and spin, first in r²SCAN (500 eV) from distorted starts and from the neighbouring charges' structures, and then in HSE06 (450 eV) from the best of those, at Γ. Spin–orbit coupling and zero-point motion are left out. Charged cells have Kumagai and Oba's correction, and vertical levels that of Gake et al., both in our own code, with the film's dielectric constants from perturbation theory in r²SCAN, at Γ in one to three of its cells.", "known_error": "In our tests, mostly on vacancies, H and main-group guests in oxides and nitrides, a site's thermodynamic level in HSE06 moved by 0.05 eV in VASP at the same structures (root mean square), by 0.2 in a cell four times as large, and by 0.2 with 60% more starts, which moved a mean of six sites by 0.1. Most hardly moved, and a few by 1 eV or more. Those starts moved HSE06's vertical levels by 0.4 eV, and formation energies in both HSE06 and r²SCAN by 0.2, apart from two sites in Si₃N₄. Where we compared them, HSE06's gaps of such cells lay from about 1.5 eV under measured ones (SiO₂ and AlN) to about 1 over (Nb₂O₅), so whether a level near an edge is in a real film's gap isn't settled.", "check_against_measurements": "In HSE06, eleven vertical levels in amorphous oxides were 0.9 eV from measured absorption, photoemission and detrapping energies (root mean square), which misses our bar of 0.6, though an absorption also has the attraction that these leave out. The error in a change was 1.2 eV, against 2.1 for predicting none. HSE06's thermodynamic levels in two silicate glasses failed against redox potentials in melts: under 80% of pairs were in order, and changes were worse than predicting none. A melt compensates each charge and these cells don't, and the errors follow the defect's charge, by about 1 eV for each unit.", "definitions": "A level is the Fermi level at which two relaxed charges are equal in energy, whatever barrier lies between them. A vertical level keeps the atoms of its first charge, and has no attraction between electron and hole. Each method's edges are its own highest filled and lowest empty levels of the same cell with nothing added. They can be tail states, and they and the film's own traps can lie on the miscoordinated atoms that a fast quench leaves. U is the level at which a charge gains an electron less that at which it loses one. It is given only at sites where every carrier is on or beside the defect, and the spin on the Mn changes in both steps with no bond between anions made or broken, so its mean needn't be the difference of the mean levels. A carrier counts as spread if under about half of it lies in a sphere of 15 atoms' volume. So small a cell can't hold a shallow, hydrogen-like state. A state with no unpaired electron is spin-restricted. Each method has its own state of each charge, which is the lowest that it found, except that one with a spread carrier has to be 0.7 eV lower to count, and one with a carrier trapped elsewhere 0.5 eV. Charges that weren't tried can be lower, as the film itself can trap further carriers. A bond is any contact within 0.45 Å of the covalent radii's sum that no third atom bridges at over 80°. Formation energies have the Fermi level at the method's own valence edge, and exchange atoms with δ-Mn and hcp Hf. They leave out what the glass itself gained, where undoing the defect shows a gain. If the Mn held all the change, its formal valence would be the charge plus 4. An atom's spin or share is that in its Voronoi cell.", "charges_tried": ["+1", "0", "−1", "−2"], "site": "4 of 6", "place_angstrom": [2.84, 2.95, 1.49], "bonds_of_the_Hf_that_was_there_in_r2scan": "O at 2.02, O at 2.07, O at 2.08, O at 2.16, O at 2.17, O at 2.22, O at 2.29 Å", "the_host_cells_atoms_by_number_of_bonds_in_r2scan": {"Hf": {"5": 1, "6": 12, "7": 23}, "O": {"2": 1, "3": 48, "4": 23}}, "structure_before_relaxing_made_from_the_r2scan_host": {"lattice_angstrom": [[10.731, 0.354, -0.204], [0.352, 11.184, -0.263], [-0.196, -0.263, 11.079]], "positions_angstrom": {"Hf1": [8.15, 4.39, 10.36], "Hf2": [6.52, 8.17, 0.96], "Hf3": [5.05, 9.75, 4.28], "Hf4": [5.68, 4.62, 1.51], "Hf5": [9.13, 2.59, 6.93], "Hf6": [9.93, 0.0, 9.22], "Hf7": [9.82, 0.9, 3.98], "Hf8": [9.76, 9.43, 1.29], "Hf9": [4.0, 7.22, 2.78], "Hf10": [4.37, 0.43, 7.4], "Hf11": [1.1, 4.89, 3.71], "Hf12": [6.21, 9.71, 9.57], "Hf13": [2.88, 9.16, 7.96], "Hf14": [6.88, 1.65, 9.15], "Hf15": [8.8, 4.62, 2.67], "Hf16": [0.75, 5.02, 8.54], "Hf17": [4.22, 3.53, 9.6], "Hf18": [8.93, 1.56, 1.19], "Hf19": [5.09, 0.73, 1.25], "Hf20": [7.72, 10.66, 6.11], "Hf21": [0.79, 6.07, 0.69], "Hf22": [3.02, 6.62, 5.92], "Hf23": [1.5, 8.84, 3.81], "Hf24": [3.48, 6.77, 10.52], "Hf25": [1.32, 0.41, 6.57], "Hf26": [8.81, 7.66, 9.38], "Hf27": [3.44, 3.35, 5.3], "Hf28": [8.58, 8.11, 4.08], "Hf29": [6.67, 1.88, 3.67], "Hf30": [6.2, 4.93, 4.94], "Hf31": [9.03, 5.56, 6.01], "Hf32": [1.25, 0.03, 1.23], "Hf33": [10.7, 8.42, 6.75], "Hf34": [1.67, 1.64, 9.66], "Hf35": [5.88, 6.75, 8.15], "O36": [5.63, 9.95, 0.49], "O37": [5.1, 6.67, 1.01], "O38": [7.47, 6.11, 9.5], "O39": [10.81, 1.42, 2.28], "O40": [2.19, 3.48, 8.79], "O41": [7.95, 0.95, 5.09], "O42": [9.07, 11.05, 2.36], "O43": [10.54, 1.93, 5.62], "O44": [8.76, 2.49, 3.21], "O45": [7.03, 6.04, 6.59], "O46": [2.13, 6.72, 3.82], "O47": [0.91, 9.97, 7.49], "O48": [4.83, 2.74, 2.04], "O49": [7.5, 5.55, 1.09], "O50": [7.88, 6.13, 4.14], "O51": [3.53, 10.28, 5.97], "O52": [2.49, 0.38, 8.3], "O53": [5.38, 7.78, 9.98], "O54": [5.5, 0.1, 5.78], "O55": [1.67, 4.58, 1.75], "O56": [1.22, 2.21, 0.44], "O57": [6.34, -0.13, 8.14], "O58": [2.55, 7.16, 1.2], "O59": [5.06, 2.26, 8.2], "O60": [8.18, 8.28, 2.1], "O61": [4.12, 7.58, 7.42], "O62": [6.98, 1.55, 1.65], "O63": [10.22, 4.3, 7.11], "O64": [2.44, 3.2, 3.6], "O65": [2.91, 1.73, 6.24], "O66": [9.73, 9.28, 8.5], "O67": [1.78, 5.71, 10.11], "O68": [10.23, 11.03, 0.0], "O69": [3.05, 0.75, 1.72], "O70": [9.72, 6.76, 7.74], "O71": [7.91, 3.78, 5.74], "O72": [10.1, 5.19, 10.02], "O73": [3.5, 1.85, 10.62], "O74": [8.49, 0.78, 7.7], "O75": [9.36, 9.54, 5.64], "O76": [4.84, 5.41, 3.28], "O77": [4.58, 10.01, 8.48], "O78": [1.73, 8.3, 5.84], "O79": [1.09, 10.66, 4.57], "O80": [3.34, 9.27, 3.18], "O81": [6.86, 3.97, 3.11], "O82": [3.91, 4.5, 0.41], "O83": [5.89, 0.49, 10.49], "O84": [5.64, 8.46, 2.71], "O85": [1.08, 9.51, 1.84], "O86": [5.39, 2.95, 4.89], "O87": [10.1, 4.61, 4.29], "O88": [6.19, 3.38, 10.49], "O89": [7.15, 8.39, 8.21], "O90": [10.33, 7.99, -0.09], "O91": [2.65, 8.36, 9.71], "O92": [4.42, 7.64, 4.81], "O93": [6.98, 9.12, 4.89], "O94": [10.78, 1.75, 8.21], "O95": [1.06, -0.29, 10.27], "O96": [4.49, 5.06, 6.08], "O97": [8.91, 12.51, 9.95], "O98": [8.02, 9.16, -0.31], "O99": [4.52, 5.47, 9.13], "O100": [-0.42, 8.39, 3.39], "O101": [1.52, 6.6, 7.56], "O102": [5.43, 0.21, 3.24], "O103": [2.0, 4.79, 5.6], "O104": [8.94, 3.34, 11.97], "O105": [10.29, 6.02, 2.15], "O106": [8.04, 3.32, 8.59], "O107": [10.03, 7.14, 5.25], "Mn108": [2.84, 2.95, 1.49]}}, "gap_in_hse06_ev": 5.55, "gap_in_r2scan_ev": 4.42, "levels": [{"charges": "+1/0", "above_valence_edge_in_hse06_ev": 1.49, "below_conduction_edge_in_hse06_ev": 4.06, "above_valence_edge_in_r2scan_ev": 0.21}, {"charges": "0/−1", "above_valence_edge_in_hse06_ev": 1.78, "below_conduction_edge_in_hse06_ev": 3.77, "above_valence_edge_in_r2scan_ev": 1.69}, {"charges": "−1/−2", "above_valence_edge_in_hse06_ev": 2.74, "below_conduction_edge_in_hse06_ev": 2.81, "above_valence_edge_in_r2scan_ev": 2.36}], "vertical_levels": [{"from_charge": "+1", "to_charge": "0", "above_valence_edge_in_hse06_ev": 4.13, "below_conduction_edge_in_hse06_ev": 1.42}, {"from_charge": "0", "to_charge": "−1", "above_valence_edge_in_hse06_ev": 3.66, "below_conduction_edge_in_hse06_ev": 1.89}, {"from_charge": "−1", "to_charge": "0", "above_valence_edge_in_hse06_ev": -0.05, "below_conduction_edge_in_hse06_ev": 5.6, "notes_on_hse06": ["Here it lies within the valence band."]}, {"from_charge": "−1", "to_charge": "−2", "above_valence_edge_in_hse06_ev": 4.63, "below_conduction_edge_in_hse06_ev": 0.92}, {"from_charge": "−2", "to_charge": "−1", "above_valence_edge_in_hse06_ev": 0.64, "below_conduction_edge_in_hse06_ev": 4.92}], "u_by_charge_in_hse06_ev": {"−1": 0.96}, "states_in_hse06": [{"charge": "+1", "unpaired_electrons": 4, "carriers": "on or beside the defect", "lowest_of_the_charges_tried_at_fermi_levels": "below 1.49 eV", "formation_energy_in_r2scan_ev": 5.63, "correction_included_in_hse06_ev": -0.12, "bonds_of_the_added_Mn": "O at 1.81, O at 1.94, O at 2.01, O at 2.02, O at 2.09 Å", "new_bonds_between_anions": ["O48–O69 at 1.43 Å"], "atoms_with_most_spin": [{"atom": "Mn108", "spin": 3.73}], "other_minima": [{"uncorrected_energy_over_this_in_hse06_ev": 0.6, "unpaired_electrons": 2}], "unpaired_electrons_tried_in_either_method": [0, 2, 4], "starts": {"HSE06": 2, "r²SCAN": 20}, "largest_force_ev_per_angstrom": 0.008, "relaxed_positions_of_atoms_that_moved_over_0.15_angstrom": {"Hf3": [4.9, 9.8, 4.23], "Hf4": [5.86, 4.45, 1.71], "Hf5": [9.29, 2.68, 7.0], "Hf7": [9.83, 0.66, 3.8], "Hf8": [9.52, 9.53, 1.18], "Hf9": [4.05, 7.09, 2.89], "Hf13": [2.65, 9.28, 8.56], "Hf15": [8.96, 4.46, 2.65], "Hf16": [0.97, 5.21, 8.45], "Hf17": [4.32, 3.45, 9.77], "Hf18": [9.87, 1.63, 0.98], "Hf19": [4.88, 0.73, 1.18], "Hf20": [7.68, 10.83, 6.04], "Hf21": [0.74, 6.25, 0.72], "Hf22": [3.08, 6.94, 6.22], "Hf23": [1.33, 8.73, 3.73], "Hf24": [3.6, 6.65, 10.67], "Hf25": [1.37, 0.37, 6.43], "Hf27": [3.43, 3.65, 5.9], "Hf28": [8.45, 8.25, 4.13], "Hf29": [6.2, 1.76, 3.98], "Hf30": [6.36, 4.96, 5.07], "Hf31": [9.17, 5.62, 5.98], "Hf32": [1.42, -1.12, 0.96], "O37": [5.22, 6.55, 1.08], "O39": [11.17, 0.38, 2.14], "O40": [2.26, 3.44, 8.98], "O41": [7.9, 0.87, 4.74], "O42": [8.95, 11.45, 1.73], "O43": [10.43, 1.71, 5.58], "O44": [9.74, 2.48, 2.9], "O45": [7.18, 6.09, 6.67], "O48": [3.03, 1.39, 2.17], "O49": [7.6, 5.34, 1.22], "O51": [3.62, 10.4, 5.8], "O54": [5.51, 0.45, 5.66], "O55": [1.54, 4.38, 1.73], "O56": [0.97, 2.06, 0.33], "O58": [2.73, 6.83, 1.33], "O61": [4.1, 7.75, 7.72], "O62": [5.65, 2.41, 2.05], "O63": [10.36, 4.36, 7.17], "O64": [2.58, 3.71, 4.22], "O68": [10.56, 10.68, -0.25], "O69": [2.93, 0.18, 1.4], "O70": [9.9, 6.79, 7.66], "O71": [8.05, 3.83, 5.87], "O73": [3.44, 1.75, 10.76], "O75": [9.19, 9.59, 5.72], "O76": [5.11, 5.39, 3.39], "O77": [4.47, 10.1, 8.64], "O78": [1.59, 8.24, 5.67], "O80": [3.11, 9.19, 3.02], "O81": [7.15, 3.75, 3.37], "O82": [4.04, 4.29, 0.65], "O85": [0.82, 8.46, 1.66], "O86": [5.29, 3.12, 5.15], "O87": [10.2, 4.71, 4.36], "O90": [10.07, 7.91, -0.19], "O91": [2.69, 8.5, 10.44], "O92": [4.34, 7.8, 4.86], "O93": [6.83, 9.26, 4.89], "O95": [1.22, -0.53, 10.09], "O96": [4.67, 5.4, 6.28], "O97": [9.02, 12.28, 9.97], "O100": [-0.77, 9.2, 3.48], "O101": [1.6, 7.37, 8.0], "O102": [5.27, 0.13, 3.16], "O103": [2.1, 5.12, 6.67], "O106": [8.17, 3.26, 8.71], "O107": [10.02, 7.32, 5.13], "Mn108": [2.57, 3.07, 1.02]}}, {"charge": "0", "unpaired_electrons": 3, "carriers": "on or beside the defect", "lowest_of_the_charges_tried_at_fermi_levels": "above 1.49 eV and below 1.78 eV", "formation_energy_in_r2scan_ev": 5.84, "bonds_of_the_added_Mn": "O at 1.85, O at 1.88, O at 1.90, O at 1.92, O at 1.92, O at 1.93 Å", "atoms_with_most_spin": [{"atom": "Mn108", "spin": 2.89}], "other_minima": [{"uncorrected_energy_over_this_in_hse06_ev": 2.34, "unpaired_electrons": 3}], "unpaired_electrons_tried_in_either_method": [1, 3], "starts": {"HSE06": 2, "r²SCAN": 18}, "largest_force_ev_per_angstrom": 0.038, "relaxed_positions_of_atoms_that_moved_over_0.15_angstrom": {"Hf4": [5.68, 4.57, 1.73], "Hf5": [9.29, 2.78, 7.02], "Hf7": [9.71, 0.77, 4.04], "Hf8": [9.8, 9.2, 1.14], "Hf13": [2.6, 9.32, 8.61], "Hf15": [8.81, 4.42, 2.72], "Hf16": [0.76, 5.53, 8.38], "Hf17": [4.4, 3.53, 9.65], "Hf18": [8.86, 1.41, 1.26], "Hf20": [7.77, 10.85, 6.01], "Hf21": [1.1, 5.17, 0.61], "Hf22": [3.06, 7.01, 6.18], "Hf23": [1.38, 8.68, 3.69], "Hf25": [1.49, 0.22, 6.3], "Hf27": [3.31, 3.59, 6.32], "Hf28": [8.31, 8.07, 3.88], "Hf29": [6.07, 1.76, 3.94], "Hf30": [6.16, 4.9, 5.09], "Hf31": [8.98, 5.7, 6.02], "Hf32": [1.25, -0.23, 1.21], "Hf33": [10.55, 8.79, 6.7], "Hf34": [1.72, 1.79, 9.49], "O39": [10.82, 1.23, 2.07], "O40": [2.63, 3.3, 8.43], "O41": [7.77, 1.09, 4.89], "O42": [9.16, 10.86, 2.31], "O43": [10.56, 1.73, 5.74], "O44": [9.12, 2.5, 3.19], "O46": [2.2, 6.62, 3.99], "O47": [0.87, 10.18, 7.52], "O48": [4.69, 2.73, 2.11], "O49": [7.5, 5.3, 1.22], "O51": [3.63, 10.22, 5.85], "O54": [5.51, 0.32, 5.65], "O55": [2.11, 4.08, 2.2], "O56": [1.56, 3.19, 0.05], "O58": [2.57, 6.69, 1.32], "O60": [8.18, 8.06, 1.87], "O61": [3.96, 7.75, 7.79], "O62": [6.88, 1.42, 1.93], "O63": [10.29, 4.53, 7.14], "O64": [2.19, 3.63, 4.8], "O65": [3.0, 1.59, 6.2], "O66": [9.46, 9.52, 8.34], "O67": [1.92, 5.61, 9.99], "O68": [10.33, 10.89, -0.09], "O69": [2.85, 1.02, 1.54], "O70": [9.76, 6.94, 7.72], "O71": [7.99, 3.86, 5.85], "O72": [10.18, 5.02, 9.99], "O74": [8.44, 0.97, 7.66], "O75": [9.57, 10.18, 5.39], "O76": [4.97, 5.45, 3.42], "O77": [4.45, 10.12, 8.62], "O78": [1.5, 8.33, 5.71], "O79": [1.17, 10.62, 4.27], "O80": [3.3, 9.11, 3.12], "O81": [6.82, 3.74, 3.31], "O85": [1.08, 9.22, 1.73], "O86": [5.15, 3.11, 5.24], "O87": [10.08, 4.94, 4.38], "O89": [7.0, 8.39, 8.2], "O90": [10.27, 7.87, -0.3], "O91": [2.69, 8.58, 10.39], "O94": [10.64, 2.02, 8.53], "O95": [1.12, -0.13, 10.26], "O96": [4.52, 5.37, 6.34], "O97": [8.83, 12.38, 10.0], "O99": [4.58, 5.47, 9.27], "O100": [-0.5, 8.09, 3.29], "O101": [1.36, 7.59, 8.1], "O102": [4.99, 0.17, 3.21], "O103": [1.98, 5.35, 6.78], "O104": [8.89, 3.16, 11.93], "O105": [10.51, 5.52, 1.94], "O107": [9.55, 7.55, 5.38], "Mn108": [3.06, 2.89, 1.15]}}, {"charge": "−1", "unpaired_electrons": 4, "carriers": "on or beside the defect", "lowest_of_the_charges_tried_at_fermi_levels": "above 1.78 eV and below 2.74 eV", "formation_energy_in_r2scan_ev": 7.53, "correction_included_in_hse06_ev": 0.24, "bonds_of_the_added_Mn": "O at 1.90, O at 1.92, O at 1.95, O at 1.96, O at 2.31 Å", "atoms_with_most_spin": [{"atom": "Mn108", "spin": 3.79}], "unpaired_electrons_tried_in_either_method": [0, 2, 4], "starts": {"HSE06": 2, "r²SCAN": 18}, "largest_force_ev_per_angstrom": 0.024, "relaxed_positions_of_atoms_that_moved_over_0.15_angstrom": {"Hf4": [5.58, 4.62, 1.63], "Hf5": [9.25, 2.64, 7.04], "Hf13": [2.65, 9.24, 8.58], "Hf16": [1.02, 5.2, 8.27], "Hf19": [5.04, 0.88, 1.17], "Hf21": [0.79, 5.82, 0.59], "Hf22": [3.07, 6.95, 6.14], "Hf23": [1.45, 8.75, 3.68], "Hf24": [3.58, 6.58, 10.65], "Hf25": [1.45, 0.22, 6.38], "Hf27": [3.41, 3.54, 5.79], "Hf29": [6.5, 1.86, 3.81], "Hf33": [10.66, 8.57, 6.71], "O37": [5.16, 6.72, 1.14], "O43": [10.53, 1.74, 5.7], "O48": [4.55, 2.83, 2.01], "O49": [7.47, 5.35, 1.14], "O51": [3.56, 10.34, 5.8], "O55": [1.75, 4.31, 1.76], "O56": [1.22, 2.06, 0.43], "O58": [2.57, 6.91, 1.32], "O61": [4.14, 7.77, 7.62], "O62": [6.87, 1.63, 1.75], "O64": [2.41, 3.54, 4.18], "O70": [9.91, 6.78, 7.76], "O72": [10.11, 5.02, 10.08], "O75": [9.37, 9.7, 5.49], "O76": [4.94, 5.5, 3.38], "O77": [4.47, 10.08, 8.64], "O78": [1.56, 8.32, 5.66], "O79": [1.09, 10.61, 4.36], "O82": [4.06, 4.72, 0.25], "O85": [1.04, 9.4, 1.73], "O86": [5.3, 3.06, 5.07], "O91": [2.79, 8.38, 10.25], "O92": [4.4, 7.79, 4.87], "O94": [10.64, 1.87, 8.48], "O95": [1.12, -0.47, 10.19], "O96": [4.55, 5.33, 6.14], "O100": [-0.46, 8.25, 3.3], "O101": [1.61, 7.32, 7.88], "O102": [5.28, 0.3, 3.23], "O103": [2.05, 5.09, 6.5], "O105": [10.33, 5.84, 2.05], "O107": [9.89, 7.25, 5.3], "Mn108": [2.69, 2.66, 1.47]}}, {"charge": "−2", "unpaired_electrons": 5, "carriers": "on or beside the defect", "lowest_of_the_charges_tried_at_fermi_levels": "above 2.74 eV", "formation_energy_in_r2scan_ev": 9.9, "correction_included_in_hse06_ev": 0.59, "bonds_of_the_added_Mn": "O at 2.00, O at 2.07, O at 2.10, O at 2.19 Å", "atoms_with_most_spin": [{"atom": "Mn108", "spin": 4.65}], "unpaired_electrons_tried_in_either_method": [1, 3, 5], "starts": {"HSE06": 2, "r²SCAN": 19}, "largest_force_ev_per_angstrom": 0.034, "relaxed_positions_of_atoms_that_moved_over_0.15_angstrom": {"Hf13": [2.66, 9.19, 8.59], "Hf16": [1.02, 5.17, 8.3], "Hf19": [5.01, 0.88, 1.12], "Hf21": [0.78, 5.82, 0.59], "Hf22": [3.08, 6.91, 6.15], "Hf24": [3.6, 6.54, 10.67], "Hf27": [3.45, 3.55, 5.72], "Hf32": [1.23, -0.11, 1.15], "O37": [5.17, 6.74, 1.16], "O41": [7.86, 0.95, 4.96], "O46": [2.19, 6.63, 3.94], "O51": [3.5, 10.41, 5.83], "O55": [1.51, 4.27, 1.75], "O56": [0.51, 1.6, 0.04], "O58": [2.58, 6.85, 1.34], "O61": [4.16, 7.7, 7.62], "O64": [2.46, 3.57, 4.06], "O70": [9.9, 6.79, 7.77], "O72": [10.14, 5.02, 10.05], "O76": [4.96, 5.51, 3.38], "O78": [1.57, 8.27, 5.7], "O82": [4.08, 4.67, 0.34], "O85": [1.05, 9.35, 1.76], "O86": [5.32, 3.06, 5.01], "O90": [10.32, 7.84, -0.11], "O91": [2.84, 8.31, 10.26], "O92": [4.39, 7.8, 4.89], "O95": [1.23, -0.67, 10.15], "O96": [4.57, 5.3, 6.14], "O97": [8.8, 12.37, 9.94], "O101": [1.62, 7.26, 7.9], "O102": [5.28, 0.29, 3.2], "O103": [2.07, 5.04, 6.5], "Mn108": [2.79, 2.76, 2.05]}}]}